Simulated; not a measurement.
{"formula": "KLiTiTe3", "space_group": "P2_1/m", "property": "Bader charges", "method": {"name": "r²SCAN+rVV10, with Bader's analysis of the density", "program": "our DFT code", "known_error": "In our tests on over 100 crystals, our DFT code's and VASP's mean charges of an element differed by 0.01 e in the median, and by about 0.3 e at most, in perchlorates, where our DFT code's match a calculation with all the electrons."}, "notes": ["Sites are numbered by element in the order of the structure's list, and are given only where an element's atoms differ by 0.05 e or more.", "A Bader charge is not an oxidation state: in a salt it's usually smaller, and in an alloy it also counts how the atoms share the space.", "Our own script averages the atoms' charges, and gives any maximum of the density on a bond between two like atoms of a non-metal or metalloid to those atoms.", "The values leave out spin–orbit coupling.", "The remaining notes are on the crystal's structure and ground state.", "With spin–orbit coupling a gap in r²SCAN+rVV10 is usually too narrow, so it needn't be nearer the real one than the gap without."], "caution": "The crystal's structure or ground state is in some doubt; see the notes after the results.", "structure": {"cell": {"a": 8.458, "b": 4.083, "c": 10.691, "beta": 110.24}, "sites": [["K", "2e", 0.2288, 0.25, 0.1973], ["Li", "2e", 0.429, 0.25, 0.8971], ["Ti", "2e", 0.8067, 0.25, 0.3387], ["Te", "2e", 0.4093, 0.25, 0.6413], ["Te", "2e", 0.7635, 0.25, 0.0736], ["Te", "2e", 0.9469, 0.25, 0.6212]], "relaxed_in": "r²SCAN+rVV10", "starting_structure": "a calculated one from the Alexandria database"}, "values": {"mean_charges_e": {"K": 0.8, "Li": 0.86, "Ti": 1.55, "Te": -1.07}, "charges_of_unlike_sites_e": {"Te1": -1.03, "Te2": -1.29, "Te3": -0.88}, "mean_basin_volumes_Å3": {"K": 22.2, "Li": 3.7, "Ti": 11.3, "Te": 45.3}}, "ground_state": {"method": "r²SCAN+rVV10", "program": "our DFT code", "energy_above_hull_meV_per_atom": 27, "magnetic_order": "none"}, "notes_on_the_results": {"notes": ["The remaining notes are on the crystal's structure and ground state.", "In r²SCAN+rVV10, a gap as narrow as this crystal's is often half the real one, or less.", "Spin–orbit coupling takes the ground state's density of states at the Fermi level from 0.00 to 0.06 per eV per atom."]}, "run_times": {"this_property": ["Our DFT code, r²SCAN+rVV10 single point with Bader charges (12 atoms, 120 k-points): 20 s on 16 vCPUs (Intel Xeon)."]}}